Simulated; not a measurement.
{"formula": "Ba3GeO5", "space_group": "P4/ncc", "property": "orbital make-up of the electronic states", "method": {"name": "r²SCAN, with Löwdin's projections of the states", "program": "our DFT code", "known_error": "In our tests on 61 crystals, our DFT code and VASP agreed within 0.05 eV on a centre and 1 point on a share nine times in ten, but another choice of orbitals often changes a share by 10 to 60% of itself, and typically moves a centre by 0.1 eV, or by 0.3 for an early metal's d and 0.7 for a metal's p."}, "notes": ["Our DFT code projects the states on free atoms' orbitals, made orthogonal by Löwdin's method, and our own script averages over energy, so counts and shares are approximate.", "A shell's centre is the mean energy of the middle 80% of its filled states, over all its element's atoms, and its marks are the means around their 10% and 90% points. Its count includes its share of the bonds, so a formally empty shell has one too.", "What a shell has below the lowest energy that is counted, as in the 2s bands of N, O and F, is left out, so its count can be short.", "Energies are from the valence-band top, and states are counted down to −12 eV, or −17 for Ba 5p and Ge 4s. A shell may have gaps between its marks, so its centre is a mean and needn't be a level. Weight in a distant band can pull a mark far out, and the centre too.", "The shares of the highest filled and the lowest empty state are means over any states that are degenerate with them. Those within 0.3 eV can differ, since a flatter band nearby can outweigh that state.", "The rest of the states lies in shells that aren't named, such as most elements' outer s, or in no orbital, as between the atoms. At the lowest empty state it is so large that the named shells are a poor description. Most metals' empty p shells aren't projected on, so their neighbours' counts and shares take in part of that weight.", "The empty d shell of Ba is projected on for the shares, and not for the counts.", "The d shell of Ba is wide enough to take in part of the neighbours' states, so its weight in the filled states can be too high.", "These states are calculated without spin–orbit coupling, which would split Ba 5p.", "The remaining notes are on the crystal's structure and ground state.", "The gap in r²SCAN is typically 20 to 30% too narrow, by our tests."], "structure": {"origin_choice": 2, "cell": {"a": 7.339, "c": 11.675}, "sites": [["Ba", "4c", 0.25, 0.25, -0.0009], ["Ba", "8f", 0.066, 0.934, 0.25], ["Ge", "4b", 0.75, 0.25, 0], ["O", "4c", 0.25, 0.25, 0.2752], ["O", "16g", 0.0985, 0.6356, 0.4074]], "relaxed_in": "r²SCAN", "starting_structure": "a calculated one from the Materials Project"}, "values": {"filled_shells": {"Ba 5p": {"electrons_per_atom": 5.9, "centre_eV": -11.37, "lower_mark_eV": -11.8, "upper_mark_eV": -10.3}, "Ge 4s": {"electrons_per_atom": 0.5, "centre_eV": -6.96, "lower_mark_eV": -7.9, "upper_mark_eV": -6.9}, "Ge 4p": {"electrons_per_atom": 1.0, "centre_eV": -4.23, "lower_mark_eV": -6.1, "upper_mark_eV": -3.8}, "O 2p": {"electrons_per_atom": 5.3, "centre_eV": -2.29, "lower_mark_eV": -5.0, "upper_mark_eV": -0.6}}, "shares_within_0.3_eV_of_the_valence_band_top_percent": {"O 2p": 87, "Ba 5d": 6, "the rest": 7}, "shares_within_0.3_eV_of_the_conduction_band_bottom_percent": {"Ba 5d": 53, "O 2p": 8, "Ge 4p": 3, "Ge 4s": 3, "the rest": 33}, "shares_of_the_highest_filled_state_percent": {"O 2p": 89, "Ba 5d": 4, "the rest": 7}, "shares_of_the_lowest_empty_state_percent": {"Ba 5d": 11, "O 2p": 11, "Ge 4s": 6, "the rest": 72}}, "ground_state": {"method": "r²SCAN", "program": "our DFT code", "energy_above_hull_meV_per_atom": 0, "magnetic_order": "none"}, "notes_on_the_results": {"notes": ["The highest energy at which Ba 5p holds most of the states is −10.64 eV, and the next band begins 3.60 eV above that."]}, "run_times": {"this_property": ["Our DFT code, r²SCAN single point with density of states, 2 runs (36 atoms, 48 k-points, 320-point k-mesh for the density of states): 52 to 57 s each on 16 vCPUs (AMD EPYC).", "Of these, the runs added for the analysis of the shells (methods run: r²SCAN) used 15 vCPU-minutes.", "Of these, the runs added for the analysis of the band edges (methods run: r²SCAN) used 14 vCPU-minutes.", "A calculation may also rest on runs that weren't added for it."]}}